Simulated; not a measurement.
{"formula": "CaLaFe2Ge4", "space_group": "P1", "property": "Bader charges", "method": {"name": "r²SCAN, with Bader's analysis of the density", "program": "our DFT code", "known_error": "In our tests on over 100 crystals, our DFT code's and VASP's mean charges of an element differed by 0.01 e in the median, and by about 0.3 e at most, in perchlorates, where our DFT code's match a calculation with all the electrons."}, "notes": ["Sites are numbered by element in the order of the structure's list, and are given only where an element's atoms differ by 0.05 e or more.", "A Bader charge is not an oxidation state: in a salt it's usually smaller, and in an alloy it also counts how the atoms share the space.", "Our own script averages the atoms' charges, and gives any maximum of the density on a bond between two like atoms of a non-metal or metalloid to those atoms.", "Electrons between the atoms, as in an electride, count as an atom's unless the density has a maximum there.", "The remaining notes are on the crystal's structure and ground state.", "r²SCAN puts the magnetic metals Cr, Fe and Co too low in energy beside many of their compounds, so one that has been made can seem unstable, most of all where that element is among its competing phases.", "r²SCAN can give a metal moments that are too large, or that the real one lacks, and can choose the wrong order."], "caution": "The crystal's structure or ground state is in some doubt; see the notes after the results.", "structure": {"cell": {"a": 4.284, "b": 4.479, "c": 8.519, "alpha": 75.9, "beta": 89.76, "gamma": 89.16}, "sites": [["Ca", "1a", 0, 0, 0], ["La", "1a", 0.4983, 0.7873, 0.4117], ["Fe", "1a", 0.0309, 0.2671, 0.5864], ["Fe", "1a", 0.4735, 0.5371, 0.8281], ["Ge", "1a", 0.0061, 0.3508, 0.2974], ["Ge", "1a", 0.4927, 0.4349, 0.1153], ["Ge", "1a", 0.5245, 0.1064, 0.7074], ["Ge", "1a", 0.9779, 0.693, 0.7079]], "relaxed_in": "r²SCAN", "starting_structure": "a calculated one from the Open Quantum Materials Database"}, "values": {"mean_charges_e": {"Ca": 1.41, "La": 1.48, "Fe": 0.03, "Ge": -0.74}, "charges_of_unlike_sites_e": {"Ge1": -0.87, "Ge2": -0.9, "Ge3": -0.6, "Ge4": -0.59}, "mean_basin_volumes_Å3": {"Ca": 14.3, "La": 22.3, "Fe": 14.5, "Ge": 23.2}}, "ground_state": {"method": "r²SCAN", "program": "our DFT code", "energy_above_hull_meV_per_atom": 84, "magnetic_order": "antiferromagnetic"}, "notes_on_the_results": {"notes": ["The remaining notes are on the crystal's structure and ground state.", "The crystal's relaxation began in space group Amm2 with 8 atoms in the primitive cell, and didn't keep that symmetry.", "Against the structure on which the magnetic orders were first compared, the lowest one's relaxation strains the crystal by up to 2.5% and shifts atoms by up to 0.30 Å."]}, "run_times": {"this_property": ["Our DFT code, r²SCAN single point with Bader charges (16 atoms, 320 k-points, spin-polarised): 3.2 min on 16 vCPUs (AMD EPYC)."]}}